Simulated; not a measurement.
{"formula": "Ca3USc2P6", "space_group": "C2/m", "property": "effective masses", "method": {"name": "r²SCAN without spin–orbit coupling or phonons, as the bare bands' conductivity masses, averaged over each edge's carriers at 300 K", "program": "The DFT code and BoltzTraP2 26.3.1"}, "notes": ["A carrier's mass is the harmonic mean over directions.", "The distance to the next band is the least at one k-point, among the states within 0.1 eV of the edge.", "In reality an actinide's 5f bands are much changed by spin–orbit coupling and by correlation, which are left out, so the figures for any edge that is made of them are only a rough guide.", "Coordinates of k are in the reciprocal axes of the conventional cell.", "The remaining notes are on the crystal's structure and ground state.", "With spin–orbit coupling a gap in r²SCAN is usually too narrow, so it needn't be nearer the real one than the gap without."], "caution": "Some of these results are doubtful; see the notes after them.", "structure": {"cell": {"a": 6.801, "b": 11.773, "c": 6.976, "beta": 108.91}, "sites": [["Ca", "2a", 0, 0, 0], ["Ca", "4g", 0, 0.3317, 0], ["U", "2d", 0, 0.5, 0.5], ["Sc", "4h", 0, 0.1664, 0.5], ["P", "4i", 0.246, 0, 0.7204], ["P", "8j", 0.2378, 0.336, 0.7218]], "relaxed_in": "r²SCAN", "starting_structure": "a calculated one from the Alexandria database"}, "values": {"electron_mass_mₑ": 6.1, "electron_masses_by_direction_mₑ": {"along b": 4.9, "at 4° from c": 6.7, "at 4° from the normal to the bc plane": 7.2}, "electron_density_of_states_mass_mₑ": 6.7, "effective_density_of_conduction_states_at_300_K_per_cm3": 4.3e+20, "conduction_bottom_at": "near k = (0.64, 0.04, −0.35)", "distance_to_the_next_conduction_band_eV": 0.13, "hole_mass_mₑ": 1.6, "hole_masses_by_direction_mₑ": {"at 6° from the normal to the bc plane": 1.4, "along b": 1.8, "at 6° from c": 1.9}, "hole_density_of_states_mass_mₑ": 2.8, "effective_density_of_valence_states_at_300_K_per_cm3": 1.2e+20, "valence_top_at": "Γ", "distance_to_the_next_valence_band_eV": 0.0}, "ground_state": {"method": "r²SCAN", "program": "dft", "energy_above_hull_meV_per_atom": 32, "magnetic_order": "none"}, "notes_on_the_results": {"notes": ["HSE06 puts the conduction bottom at zone-boundary point k = (0, 1, 0), so the electrons' masses may differ from these.", "HSE06 puts the valence top near k = (0.34, 0.08, −0.24), so the holes' masses may differ from these.", "The remaining notes are on the crystal's structure and ground state.", "At its size, the gap in r²SCAN is typically 20 to 40% too narrow, by our tests, and can be under half the real one."], "on_the_method": {"known_error": "We have no test on bands as narrow as its electrons', whose masses depend strongly on the functional, and whose real carriers often hop as small polarons."}}, "run_times": {"this_property": ["r²SCAN single point with band energies, 5 runs (12 atoms, 100 k-points): from 9 s (bands at 68 k-points) to 28 s (bands at 320 k-points) on 16 vCPUs (Intel Xeon), summing to 1.8 min.", "r²SCAN single point with band energies (12 atoms, 100 k-points, bands at 1 k-point): 17 s on 4 vCPUs (Intel Xeon).", "BoltzTraP2, band interpolation and Boltzmann transport (12 atoms, 9 bands, 585 irreducible k-points): 10 s on 4 vCPUs (AMD EPYC).", "Together these used 30 vCPU-minutes."]}}